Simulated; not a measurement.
{"formula": "BaWF5", "space_group": "C2/c", "property": "a calculation that gave no result", "of": {"calculation": "magnetocrystalline anisotropy", "settings": {"functional": "r2SCAN", "self-consistent": false}}, "method": {"name": "magnetocrystalline anisotropy, for the crystal as relaxed in r²SCAN+U (U = 3 eV on W)", "program": "dft"}, "notes": ["The remaining notes are on the crystal's structure and ground state.", "The gap in r²SCAN+U may be too narrow, but a U on Mo or W can also open a gap in a crystal that is really a metal.", "The magnetic orders were compared without spin–orbit coupling, which is strong on W, and can change which is lowest.", "r²SCAN+U can choose the wrong magnetic order, or give one to a crystal that really has none."], "caution": "The crystal's structure or ground state is in some doubt; see the notes after the results.", "structure": {"cell": {"a": 10.052, "b": 7.317, "c": 8.261, "beta": 114.71}, "sites": [["Ba", "4e", 0, 0.4583, 0.25], ["W", "4a", 0, 0, 0], ["F", "4e", 0, 0.0737, 0.25], ["F", "8f", 0.0097, 0.2822, 0.9743], ["F", "8f", 0.2232, 0.0234, 0.6134]], "relaxed_in": "r²SCAN+U (U = 3 eV on W)", "starting_structure": "a calculated one from the Alexandria database"}, "ground_state": {"method": "r²SCAN+U", "program": "dft", "energy_above_hull_meV_per_atom": 109, "magnetic_order": "antiferromagnetic"}, "notes_on_the_results": {"notes": ["The anisotropy is not settled, since second variation couldn't be solved, and self-consistent runs alone aren't made for an order of so low a symmetry. The finest k-mesh has 45 points, with a smearing of 0.05 eV.", "The remaining notes are on the crystal's structure and ground state.", "Another structure of this formula, one built by analogy with a form of BaCrF₅, in space group P2_12_12_1, lies 48 meV per atom below the crystal.", "The lowest calculated mixture of competing phases rests on the fitted energy of W, with which that metal's compounds are usually off by 0.1 eV for each of its atoms, and seldom by over 0.3. Alloys and other metal-rich compounds of W are left out in r²SCAN+U, and one of them might lower the mixture."]}, "run_times": {"this_calculation": ["r²SCAN single point with force-theorem magnetic anisotropy, stopped by an error (14 atoms, 45 k-points, spin-polarised): 33 s on 16 vCPUs (AMD EPYC).", "r²SCAN single point (14 atoms, 45 k-points, spin-polarised): 15 s on 16 vCPUs (AMD EPYC).", "pymatgen, Ewald sums of magnetic dipoles: 1 s on 4 vCPUs (AMD EPYC).", "Together these used 13 vCPU-minutes."]}}